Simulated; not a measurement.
{"formula": "Mo3Ge", "space_group": "Pm-3n", "property": "surface energy and work function", "of": {"face": "(1 1 0)", "terminations": ["Ge, with Mo at 0.87 Å beneath it as cut", "Mo, with Mo at 0.87 Å and Mo at 1.74 Å beneath it as cut"]}, "method": {"name": "r²SCAN on a slab", "program": "dft", "known_error": "In our r²SCAN tests, work functions were 0.2 eV too low on average and up to 0.7 (37 faces of 16 crystals), and five elements' mean surface energies within 21% of measurement; compounds' are untested."}, "notes": ["The surface stress is rough: in our test on one face of a metal, it went from 0.8 to 1.9 N/m with the mesh and the thickness.", "The slab's two sides differ, so its energy and stress are their means, and any pair of numbers is in the order of the terminations.", "The slab is bare and stoichiometric. A learned potential (PET-OMat) chose its cut and starting positions, from which r²SCAN relaxed it, with its middle held. A reconstruction may have been missed, and no other thickness was tried."], "structure": {"cell": {"a": 4.934}, "sites": [["Mo", "6c", 0.25, 0, 0.5], ["Ge", "2a", 0, 0, 0]], "relaxed_in": "r²SCAN", "starting_structure": "a calculated one from the Materials Project", "slab": {"atoms": 24, "thickness_A": 10.5, "surface_cell": {"a": 4.93, "b": 6.98, "gamma": 90.0}}}, "values": {"mean_surface_energy_J_per_m2": 2.62, "work_function_eV": [4.64, 3.85], "mean_tensile_surface_stress_averaged_over_directions_N_per_m": 3.3, "outer_atoms_move_out_from_slab_middle_A": [{"Ge": -0.15}, {"Mo": -0.15}]}, "ground_state": {"method": "r²SCAN", "program": "dft", "energy_above_hull_meV_per_atom": 0, "magnetic_order": "none"}, "notes_on_the_results": {"notes": ["The cut breaks 34.8 Mo–Ge (2.76 Å) and 29.0 Mo–Mo (2.47 to 3.02 Å) bonds per nm², for the two new faces together.", "Another cut of this face gives 2.48 J/m²."]}, "run_times": {"this_property": ["The learned potential PET-OMat, screening and relaxations of candidate slabs, 3 runs (at most 112 atoms): from 31 s (1 face) to 2.4 min (8 faces) on 16 vCPUs (AMD EPYC), summing to 3.9 min.", "r²SCAN relaxation in a fixed cell, 5 runs (cell with vacuum): from 1.9 min (24 atoms, 64 k-points, 5 steps) to 7.8 min (48 atoms, 30 k-points, 5 steps) on 16 vCPUs, summing to 20 min.", "r²SCAN single point (48 atoms, 56 k-points, cell with vacuum): 9 s on one H100 GPU.", "r²SCAN single point, 4 runs: from 30 s (8 atoms, 1,694 k-points) to 6.9 min (8 atoms, 1,848 k-points) on 4 vCPUs, summing to 10 min.", "r²SCAN single point, 4 runs (cell with vacuum): from 36 s (24 atoms, 88 k-points) to 85 s (48 atoms, 64 k-points) on 16 vCPUs (AMD EPYC), summing to 3.3 min.", "Together these used 7.8 vCPU-hours and 9 s of an H100.", "These runs were for 5 cuts of its faces together."]}}